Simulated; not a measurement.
{"formula": "NaFeGe2O6", "space_group": "C2/c", "property": "orbital make-up of the electronic states", "method": {"name": "r²SCAN+U (U = 2.5 eV on Fe), with Löwdin's projections of the states", "program": "our DFT code", "known_error": "In our tests on eleven compounds of Cr to Ni, VASP's U, which acts on other orbitals than our DFT code's, gave the d states 1 to 9 points more of the valence edge, in one made the lowest empty state another band's, and moved the d states' centre up by up to 0.4 eV and the anion's p down by up to 0.6 in the five where those were compared, while another choice of orbitals often changes a share by 10 to 60% of itself."}, "notes": ["Our DFT code projects the states on free atoms' orbitals, made orthogonal by Löwdin's method, and our own script averages over energy, so counts and shares are approximate.", "A shell's centre is the mean energy of the middle 80% of its filled states, over all its element's atoms, and its marks are the means around their 10% and 90% points. Its count includes its share of the bonds, so a formally empty shell has one too.", "What a shell has below the lowest energy that is counted, as in the 2s bands of N, O and F, is left out, so its count can be short.", "Energies are from the valence-band top, and states are counted down to −12 eV, or −17 for Ge 4s. A shell may have gaps between its marks, so its centre is a mean and needn't be a level. Weight in a distant band can pull a mark far out, and the centre too.", "The U lowers the filled states of the shell that it acts on and raises the empty ones, so these figures depend on its size.", "The shares of the highest filled and the lowest empty state are means over any states that are degenerate with them. Those within 0.3 eV can differ, since a flatter band nearby can outweigh that state.", "The rest of the states lies in shells that aren't named, such as most elements' outer s, or in no orbital, as between the atoms. Most metals' empty p shells aren't projected on, so their neighbours' counts and shares take in part of that weight.", "The remaining notes are on the crystal's structure and ground state.", "In our tests on oxides, the gap in r²SCAN with a U missed measured ones by 0.5 eV on average, and was about as often too wide as too narrow.", "r²SCAN+U can choose the wrong magnetic order, or give one to a crystal that really has none."], "values": {"filled_shells": {"Fe 3d": {"electrons_per_atom": 5.6, "centre_eV": -5.39, "lower_mark_eV": -6.7, "upper_mark_eV": -1.5}, "Ge 4s": {"electrons_per_atom": 0.5, "centre_eV": -7.39, "lower_mark_eV": -8.7, "upper_mark_eV": -4.5}, "Ge 4p": {"electrons_per_atom": 1.0, "centre_eV": -4.21, "lower_mark_eV": -6.3, "upper_mark_eV": -1.9}, "O 2p": {"electrons_per_atom": 5.1, "centre_eV": -2.43, "lower_mark_eV": -5.9, "upper_mark_eV": -0.6}}, "shares_within_0.3_eV_of_the_valence_band_top_percent": {"O 2p": 83, "Fe 3d": 13, "Ge 4p": 1, "the rest": 3}, "shares_within_0.3_eV_of_the_conduction_band_bottom_percent": {"Fe 3d": 90, "O 2p": 7, "Ge 4s": 1, "Ge 4p": 1, "the rest": 1}, "shares_of_the_highest_filled_state_percent": {"O 2p": 86, "Fe 3d": 11, "Ge 4p": 1, "the rest": 2}, "shares_of_the_lowest_empty_state_percent": {"Fe 3d": 92, "O 2p": 5, "Ge 4s": 1, "Ge 4p": 1, "the rest": 1}}, "structure": {"cell": {"a": 10.042, "b": 8.911, "c": 5.522, "beta": 107.65}, "sites": [["Na", "4e", 0, 0.1994, 0.25], ["Fe", "4e", 0, 0.5969, 0.25], ["Ge", "8f", 0.2121, 0.0938, 0.7698], ["O", "8f", 0.1053, 0.4187, 0.1308], ["O", "8f", 0.1382, 0.0078, 0.985], ["O", "8f", 0.1426, 0.2713, 0.6973]], "relaxed_in": "r²SCAN+U (U = 2.5 eV on Fe)", "starting_structure": "a calculated one from the Materials Project"}, "ground_state": {"method": "r²SCAN+U", "program": "our DFT code", "energy_above_hull_meV_per_atom": 0, "magnetic_order": "antiferromagnetic"}, "run_times": {"this_property": ["Our DFT code, r²SCAN+U single point with density of states (40 atoms, 45 k-points, 462-point k-mesh for the density of states, spin-polarised): 3.4 min on 16 vCPUs (AMD EPYC)."]}}